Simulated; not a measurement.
{"series": "Ions by the loss of F from BMe₃₋ₙFₙ, in the gas", "what_changes": "the number of Me ligands that F replaces, n", "about": "These values are gathered from the members' own records, and the series may have further members that aren't given here. A pair of members is compared in the methods that have both. The methods disagree on it if two put it in opposite orders, each by more than any stated margin, and it's otherwise too close to tell if one is within that margin. Signs are counted likewise. A percentage is null where the mean size is within the margin. Agreement between methods doesn't show that they're right.", "quantities": [{"quantity": "the threshold at 0 K of dissociative attachment, with the electron on what is lost, in eV", "methods_and_checks": ["A threshold is the least energy that an electron has to bring for the parts at rest, with no barrier or resonance calculated, and a negative one means that the step gives out energy. Single points in PySCF, in a triple-zeta basis with diffuse functions (quadruple zeta for CCSD(T)), on ωB97X-D3(BJ) structures, with a shared spin–orbit shift and, unless the value is vertical, zero-point energy. A member may never have been made. Each ion has the lowest form that any start reached. Other isomers weren't searched for, and may lie lower. Thresholds of attachment aren't checked against measurements."], "members": [{"member": "e⁻ + BMe2F → BMe2 + F⁻", "ωB97M-V": 4.02, "PBE0-D3(BJ)": 3.89, "r²SCAN-D4": 3.84, "B2GP-PLYP-D3(BJ)": 3.9, "CCSD(T)": 3.96}, {"member": "e⁻ + BMeF2 → BMeF + F⁻", "ωB97M-V": 4.1, "PBE0-D3(BJ)": 3.99, "r²SCAN-D4": 3.94, "B2GP-PLYP-D3(BJ)": 3.99, "CCSD(T)": 4.06}, {"member": "e⁻ + BF3 → BF2 + F⁻", "ωB97M-V": 4.0, "PBE0-D3(BJ)": 3.89, "r²SCAN-D4": 3.84, "B2GP-PLYP-D3(BJ)": 3.89, "CCSD(T)": 3.98}], "agreement": {"margin": 0.05, "all methods": {"on_each_member's_sign": {"agree": 3, "disagree": 0}, "on_each_pair's_order": {"agree": 2, "disagree": 0, "too_close_to_tell": 1}}, "PBE0-D3(BJ) against ωB97M-V": {"on_each_member's_sign": {"agree": 3, "disagree": 0}, "on_each_pair's_order": {"agree": 2, "disagree": 0, "too_close_to_tell": 1}, "mean_difference": -0.117, "mean_absolute_difference_as_percent_of_the_mean_size": 2.9, "mean_absolute_difference_in_changes_between_members_as_percent_of_their_mean_size": 20.0}, "r²SCAN-D4 against ωB97M-V": {"on_each_member's_sign": {"agree": 3, "disagree": 0}, "on_each_pair's_order": {"agree": 2, "disagree": 0, "too_close_to_tell": 1}, "mean_difference": -0.167, "mean_absolute_difference_as_percent_of_the_mean_size": 4.1, "mean_absolute_difference_in_changes_between_members_as_percent_of_their_mean_size": 20.0}, "B2GP-PLYP-D3(BJ) against ωB97M-V": {"on_each_member's_sign": {"agree": 3, "disagree": 0}, "on_each_pair's_order": {"agree": 2, "disagree": 0, "too_close_to_tell": 1}, "mean_difference": -0.113, "mean_absolute_difference_as_percent_of_the_mean_size": 2.8, "mean_absolute_difference_in_changes_between_members_as_percent_of_their_mean_size": 10.0}, "CCSD(T) against ωB97M-V": {"on_each_member's_sign": {"agree": 3, "disagree": 0}, "on_each_pair's_order": {"agree": 2, "disagree": 0, "too_close_to_tell": 1}, "mean_difference": -0.04, "mean_absolute_difference_as_percent_of_the_mean_size": 1.0, "mean_absolute_difference_in_changes_between_members_as_percent_of_their_mean_size": 40.0}}}, {"quantity": "the threshold at 0 K of dissociative ionisation, in eV", "methods_and_checks": ["A threshold is the least energy that an electron has to bring for the parts at rest, with no barrier or resonance calculated, and a negative one means that the step gives out energy. Single points in PySCF, in a triple-zeta basis with diffuse functions (quadruple zeta for CCSD(T)), on ωB97X-D3(BJ) structures, with a shared spin–orbit shift and, unless the value is vertical, zero-point energy. A member may never have been made. Each ion has the lowest form that any start reached. Other isomers weren't searched for, and may lie lower. The check that follows covers only the members that are marked as within it. On 16 measured thresholds of dissociative ionisation (of halomethanes, three hydrides and three carbonyls), ωB97M-V is off by a mean of 0.25 eV (2.1%), which passes the limit of 3% that was set beforehand, as do its trends."], "members": [{"member": "e⁻ + BMe2F → BMe2⁺ + F + 2 e⁻", "ωB97M-V": 13.22, "PBE0-D3(BJ)": 13.18, "r²SCAN-D4": 13.23, "B2GP-PLYP-D3(BJ)": 13.24, "CCSD(T)": 13.38}, {"member": "e⁻ + BMeF2 → BMeF⁺ + F + 2 e⁻", "ωB97M-V": 14.21, "PBE0-D3(BJ)": 14.2, "r²SCAN-D4": 14.27, "B2GP-PLYP-D3(BJ)": 14.24, "CCSD(T)": 14.32}], "agreement": {"margin": 0.05, "all methods": {"on_each_member's_sign": {"agree": 2, "disagree": 0}, "on_each_pair's_order": {"agree": 1, "disagree": 0}}, "PBE0-D3(BJ) against ωB97M-V": {"on_each_member's_sign": {"agree": 2, "disagree": 0}, "on_each_pair's_order": {"agree": 1, "disagree": 0}, "mean_difference": -0.025, "mean_absolute_difference_as_percent_of_the_mean_size": 0.2, "mean_absolute_difference_in_changes_between_members_as_percent_of_their_mean_size": 3.0}, "r²SCAN-D4 against ωB97M-V": {"on_each_member's_sign": {"agree": 2, "disagree": 0}, "on_each_pair's_order": {"agree": 1, "disagree": 0}, "mean_difference": 0.035, "mean_absolute_difference_as_percent_of_the_mean_size": 0.3, "mean_absolute_difference_in_changes_between_members_as_percent_of_their_mean_size": 5.1}, "B2GP-PLYP-D3(BJ) against ωB97M-V": {"on_each_member's_sign": {"agree": 2, "disagree": 0}, "on_each_pair's_order": {"agree": 1, "disagree": 0}, "mean_difference": 0.025, "mean_absolute_difference_as_percent_of_the_mean_size": 0.2, "mean_absolute_difference_in_changes_between_members_as_percent_of_their_mean_size": 1.0}, "CCSD(T) against ωB97M-V": {"on_each_member's_sign": {"agree": 2, "disagree": 0}, "on_each_pair's_order": {"agree": 1, "disagree": 0}, "mean_difference": 0.135, "mean_absolute_difference_as_percent_of_the_mean_size": 1.0, "mean_absolute_difference_in_changes_between_members_as_percent_of_their_mean_size": 5.1}}}, {"quantity": "the threshold at 0 K of dissociative attachment, with the electron on what remains, in eV", "methods_and_checks": ["A threshold is the least energy that an electron has to bring for the parts at rest, with no barrier or resonance calculated, and a negative one means that the step gives out energy. Single points in PySCF, in a triple-zeta basis with diffuse functions (quadruple zeta for CCSD(T)), on ωB97X-D3(BJ) structures, with a shared spin–orbit shift and, unless the value is vertical, zero-point energy. A member may never have been made. Each ion has the lowest form that any start reached. Other isomers weren't searched for, and may lie lower. Thresholds of attachment aren't checked against measurements."], "members": [{"member": "e⁻ + BMe2F → BMe2⁻ + F", "ωB97M-V": 7.3, "PBE0-D3(BJ)": 7.22, "r²SCAN-D4": 7.28, "B2GP-PLYP-D3(BJ)": 7.29, "CCSD(T)": 7.14}, {"member": "e⁻ + BMeF2 → BMeF⁻ + F", "ωB97M-V": 7.03, "PBE0-D3(BJ)": 7.01, "r²SCAN-D4": 7.09, "B2GP-PLYP-D3(BJ)": 7.1, "CCSD(T)": 6.99}], "agreement": {"margin": 0.05, "all methods": {"on_each_member's_sign": {"agree": 2, "disagree": 0}, "on_each_pair's_order": {"agree": 1, "disagree": 0}}, "PBE0-D3(BJ) against ωB97M-V": {"on_each_member's_sign": {"agree": 2, "disagree": 0}, "on_each_pair's_order": {"agree": 1, "disagree": 0}, "mean_difference": -0.05, "mean_absolute_difference_as_percent_of_the_mean_size": 0.7, "mean_absolute_difference_in_changes_between_members_as_percent_of_their_mean_size": 22.2}, "r²SCAN-D4 against ωB97M-V": {"on_each_member's_sign": {"agree": 2, "disagree": 0}, "on_each_pair's_order": {"agree": 1, "disagree": 0}, "mean_difference": 0.02, "mean_absolute_difference_as_percent_of_the_mean_size": 0.6, "mean_absolute_difference_in_changes_between_members_as_percent_of_their_mean_size": 29.6}, "B2GP-PLYP-D3(BJ) against ωB97M-V": {"on_each_member's_sign": {"agree": 2, "disagree": 0}, "on_each_pair's_order": {"agree": 1, "disagree": 0}, "mean_difference": 0.03, "mean_absolute_difference_as_percent_of_the_mean_size": 0.6, "mean_absolute_difference_in_changes_between_members_as_percent_of_their_mean_size": 29.6}, "CCSD(T) against ωB97M-V": {"on_each_member's_sign": {"agree": 2, "disagree": 0}, "on_each_pair's_order": {"agree": 1, "disagree": 0}, "mean_difference": -0.1, "mean_absolute_difference_as_percent_of_the_mean_size": 1.4, "mean_absolute_difference_in_changes_between_members_as_percent_of_their_mean_size": 44.4}}}]}